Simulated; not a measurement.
{"formula": "Mn2Pd6Cu", "space_group": "Fmmm", "property": "electric field gradients and quadrupole couplings", "method": {"name": "r²SCAN", "program": "our DFT code", "known_error": "In our tests on 74 crystals, none a known magnet or with a U, 83 quadrupole couplings lay typically 10% from the measured ones, but small ones can be far off, and in four salts with nearly degenerate d orbitals Fe's Mössbauer splittings were mostly 1.6 to 3 times too large."}, "notes": ["The gradients are for atoms at rest. Vzz is the tensor's principal value of largest size. A coupling is the size of eQVzz/h, for the isotope's tabulated quadrupole moment Q (Stone, IAEA, INDC(NDS)-0833, 2021). A site's number counts its element's sites in the structure's order.", "The gradients are those of the magnetic state, whose order, uneven filling of the orbitals or slight distortion can give a site a gradient or an asymmetry that the structure's symmetry forbids. Where it makes a site's atoms differ, the largest is given. An NQR line leaves out the hyperfine field of that order, which would split it.", "The remaining notes are on the crystal's structure and ground state.", "r²SCAN can give a metal moments that are too large, or that the real one lacks, and can choose the wrong order."], "caution": "Some of these results are doubtful; see the notes after them.", "structure": {"cell": {"a": 3.991, "b": 10.982, "c": 11.864}, "sites": [["Mn", "8i", 0, 0, 0.3369], ["Pd", "8h", 0, 0.3405, 0], ["Pd", "16m", 0, 0.1593, 0.1664], ["Cu", "4a", 0, 0, 0]], "relaxed_in": "r²SCAN", "starting_structure": "a calculated one from the Alexandria database"}, "values": {"sites": {"Mn": {"Vzz_1e21_V_per_m2": -1.09, "asymmetry": 0.12, "isotope": "55Mn", "quadrupole_coupling_size_MHz": 8.69, "highest_NQR_line_MHz": 2.6}, "Pd1": {"Vzz_1e21_V_per_m2": -2.71, "asymmetry": 0.41, "isotope": "105Pd", "quadrupole_coupling_size_MHz": 43.2, "highest_NQR_line_MHz": 12.6}, "Pd2": {"Vzz_1e21_V_per_m2": 2.96, "asymmetry": 0.39, "isotope": "105Pd", "quadrupole_coupling_size_MHz": 47.2, "highest_NQR_line_MHz": 13.8}, "Cu": {"Vzz_1e21_V_per_m2": -1.6, "asymmetry": 0.37, "Vzz_axis": "along b", "isotope": "63Cu", "quadrupole_coupling_size_MHz": 8.51, "highest_NQR_line_MHz": 4.35}}}, "ground_state": {"method": "r²SCAN", "program": "our DFT code", "energy_above_hull_meV_per_atom": 12, "magnetic_order": "antiferromagnetic"}, "notes_on_the_results": {"notes": ["By Löwdin's projections, Cu's d orbitals hold 9.77 electrons, and dxy + dx²−y² − (dxz + dyz)/2 − dz² is −0.01, with z along the axis of Vzz. These counts move charge from anions to cations, so they compare only between sites with like neighbours, and to about 0.03 electron. A positive imbalance makes Vzz more positive, but uneven p orbitals, which aren't counted, often outweigh it.", "The gradient at Pd1 and Pd2 is what is left of large parts that cancel. In our repeats of gradients over 0.3 × 10²¹ V/m² that passed our other checks, our DFT code's and VASP's sizes differed by over a quarter at 3 of 36 sites of Pd and 12 of 55 of Pt.", "At Mn, Pd1 and Pd2, a coarser mesh of k-points may change the gradient by up to a quarter, or by 0.04 × 10²¹ V/m² where it is small.", "The remaining notes are on the crystal's structure and ground state.", "Another structure of this formula, one from Alexandria in space group P4_2/mnm, lies 9 meV per atom below the crystal."]}, "run_times": {"this_property": ["Our DFT code, r²SCAN single point with electric field gradients, 2 runs (9 atoms, spin-polarised): 2.1 min (1,536 k-points) and 4.2 min (3,000 k-points) on 16 vCPUs (AMD EPYC).", "Our DFT code, r²SCAN single point (9 atoms, 648 k-points, spin-polarised): 70 s on 16 vCPUs (AMD EPYC).", "Together these used 2.0 vCPU-hours."]}}